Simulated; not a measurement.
{"formula": "CsBr2Cl4", "space_group": "I-42d", "property": "relaxed structure and formation energy", "method": {"name": "r²SCAN+rVV10", "program": "dft"}, "notes": ["A learned potential took the relaxation's first steps, and DFT finished it. No distortion of lower symmetry was looked for, except any that an order of spins or orbitals brings, so the crystal may be unstable against one.", "The hull is built from a list of measured and predicted phases of these elements, in the same method. Most of those were relaxed by a learned potential and then loosely by DFT, which in a few left the potential's cell as it was.", "The states at the Fermi level are averaged over about 0.1 eV.", "The formation energy is relative to bcc Cs, solid Br₂ and Cl₂ molecules.", "Our list of phases has no other structure of this formula, so none was compared."], "caution": "Some of these results are doubtful; see the notes after them.", "values": {"formation_energy_eV_per_atom": -0.774, "energy_above_hull_meV_per_atom": 58, "cohesive_energy_eV_per_atom": 2.06, "band_gap_eV": 0.0, "states_at_fermi_level_per_eV_per_atom": 0.27, "unenhanced_sommerfeld_coefficient_mJ_per_K2_per_mol_of_atoms": 0.64, "density_g_per_cm3": 3.23, "volume_Å3_per_atom": 31.96, "magnetic_order": "none", "dimensions_of_bonding": 3, "is_polar": false, "nearest_neighbours_Å": {"Br–Cl": 2.36, "Cs–Cl": 3.47}, "neighbours": {"Cs": "8 Cl (4 at 3.47 and 4 at 3.59 Å)", "Br": "2 Cl at 2.36 Å (176° apart)", "Cl": "1 Br at 2.36 Å and 2 Cs at 3.47 and 3.59 Å"}, "lowest_mixture_of_other_formulas": [{"formula": "CsBrCl2", "space_group": "R-3m", "share_of_atoms": 0.571, "formation_energy_eV_per_atom": -1.338, "structure_is_by_analogy": true}, {"formula": "BrCl", "space_group": "Cmcm", "share_of_atoms": 0.286, "formation_energy_eV_per_atom": -0.132, "structure_is_from": "the Materials Project"}, {"formula": "Cl2", "space_group": "Cmce", "share_of_atoms": 0.143, "formation_energy_eV_per_atom": -0.207, "structure_is_from": "the Materials Project"}], "energy_above_that_mixture_meV_per_atom": 58}, "structure": {"cell": {"a": 11.666, "c": 6.576}, "sites": [["Cs", "4a", 0, 0, 0], ["Br", "8d", 0.2767, 0.25, 0.125], ["Cl", "16e", 0.0482, 0.716, 0.8705]], "relaxed_in": "r²SCAN+rVV10", "before_relaxation": {"source": "a calculated one from the Alexandria database", "space_group": "I-42d", "cell": {"a": 12.385, "c": 6.858}, "sites": [["Cs", "4a", 0, 0, 0], ["Br", "8d", 0.2739, 0.25, 0.125], ["Cl", "16e", 0.0588, 0.7232, 0.8755]]}}, "notes_on_the_results": {"notes": ["The relaxed crystal is itself among the listed phases, one from Alexandria.", "No lower state came from starting with parallel or opposed spins.", "Its electrons could fill whole bands, but these overlap the next by at least 0.79 eV.", "In our runs, under 1% of the halogen-rich crystals that began from a measured structure were metals without moments. So the real crystal may distort, split its valences or take moments, and have a gap, though HSE06 seldom opened one in such a metal's own structure."], "on_the_method": {"known_error": "On compounds with a large volume per atom in our tests, it missed measured formation enthalpies by 0.06 eV per atom and volumes by 1.7% on average. Its competing phases and elements may have used any of our builds. Put on one zero, their energies agreed within 0.13 meV per atom in nine of ten, but about one magnetic run in fifty ended in another state."}}, "run_times": {"relaxation_and_ground_state": ["The learned potential PET-MAD, first guess at the structure, which DFT may not use (14 atoms): 15 s on 4 vCPUs (Intel Xeon).", "r²SCAN+rVV10 single point, 6 runs (14 atoms): from 12 s (45 k-points, light settings) to 26 s (24 k-points, spin-polarised) on 4 vCPUs (Intel Xeon), summing to 1.8 min.", "r²SCAN+rVV10 single point, 6 runs: from 9 s (28 atoms, 24 k-points, spin-polarised, light settings) to 51 s (28 atoms, 48 k-points, spin-polarised, light settings) on 16 vCPUs, summing to 2.4 min.", "r²SCAN+rVV10 relaxation (14 atoms, 96 k-points, 6 steps): 16 s on 16 vCPUs (Intel Xeon).", "r²SCAN+rVV10 single point with band energies (14 atoms, 96 k-points, bands at 72 k-points): 9 s on 16 vCPUs (AMD EPYC).", "Together these used 54 vCPU-minutes."]}}